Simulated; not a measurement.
{"formula": "V2Pd3Au2", "space_group": "P-1", "property": "altermagnetism and spin splitting", "method": {"name": "r²SCAN", "program": "dft", "known_error": "Its classing of a given order agreed with a second analysis for all 137 antiferromagnets in our tests, so it is as sure as the calculated order and structure."}, "notes": ["These values belong to the calculated collinear order, which may well not be the real one, and another order would have others.", "The values leave out spin–orbit coupling."], "caution": "The crystal's structure or ground state is in some doubt; see the notes after the results.", "structure": {"cell": {"a": 2.795, "b": 4.767, "c": 8.485, "alpha": 84.48, "beta": 89.72, "gamma": 73.38}, "sites": [["V", "2i", 0.2993, 0.4342, 0.1349], ["Pd", "1a", 0, 0, 0], ["Pd", "2i", 0.4224, 0.15, 0.7283], ["Au", "2i", 0.1389, 0.7175, 0.5792]], "relaxed_in": "r²SCAN", "starting_structure": "a calculated one from the Alexandria database"}, "values": {"is_altermagnet": false, "largest_spin_moment_within_a_sphere_μB": 1.73}, "ground_state": {"method": "r²SCAN", "program": "dft", "energy_above_hull_meV_per_atom": 83, "magnetic_order": "antiferromagnetic"}, "notes_on_the_results": {"notes": ["In the calculated order, spins are parallel out to 2.64 Å, and opposed in all of the V–V pairs at 2.76 Å and in all at 2.80 Å. The real crystal's pattern can be another.", "It isn't an altermagnet, since a translation takes one spin's atoms to the other's, which makes the two spins' bands the same at every k-point. None of the orders that were searched is one.", "The remaining notes are on the crystal's structure and ground state.", "The crystal's relaxation began in space group C2/m with 7 atoms in the primitive cell, and didn't keep that symmetry.", "Only some starts reach its moments, and DFT often gives such a metal moments that the real one lacks, so this one's may not be real."]}}